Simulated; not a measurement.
{"formula": "Mg2HgZnS4", "space_group": "I-42m", "property": "point defect", "of": {"defect": "Sm on Hg's site"}, "method": {"name": "r²SCAN supercell at one k-point, searched from several starting structures in PBEsol, corrected for its size, and set against HSE06's band edges, with the 4f electrons of Sm held in the core, as many as Sm³⁺ has", "program": "VASP 6.6.1, with our DFT code for the band edges and the permittivity, and pydefect 0.10.1 for the correction", "known_error": "This sort of defect wasn't checked systematically, but donors' levels deeper than 0.1 eV were 0.4 eV from measured ones on average, and anion vacancies' 0.6 eV; any level at which the 4f shell of Sm gains or loses an electron is missing, and so is any charge that needs one; formation energies were 0.5 eV off for Schottky and Frenkel pairs, nearly all in halides, and a like calculation of neutral oxygen vacancies was 0.8 eV off."}, "notes": ["Charges from +1 to −1 were calculated, in a supercell of 48 atoms whose images lie 10.6 Å apart. There, at one mean-value k-point, away from Γ, VASP relaxed twelve defect structures with PBEsol, and then, with r²SCAN, the best at each charge that the defect held. A relaxation stops, often at its first step in the second functional, once it is predicted to gain under 4 meV more in the first or 8 meV in the second, and that gain is counted. One that runs out of steps may have up to 50 meV left. The size correction (after Kumagai and Oba) uses a static permittivity of 9.2 to 9.3 by axis.", "The 4f electrons of Sm are held in the core, so any band edge, level or trapping that they would bring is left out.", "The remaining notes are on the crystal's structure and ground state.", "The gap in r²SCAN is typically 20 to 30% too narrow, by our tests."], "caution": "Some of these results are doubtful; see the notes after them.", "structure": {"cell": {"a": 5.691, "c": 11.155}, "sites": [["Mg", "4d", 0, 0.5, 0.25], ["Hg", "2a", 0, 0, 0], ["Zn", "2b", 0, 0, 0.5], ["S", "8i", 0.2326, 0.2326, 0.374]], "relaxed_in": "r²SCAN", "starting_structure": "a calculated one from the Alexandria database"}, "values": {"host_band_gap_eV": 2.79, "stable_charges": [1, 0], "transition_levels": [{"charges": "+1/0", "above_valence_band_eV": 2.75, "below_conduction_band_eV": 0.04, "kind": "shallow donor"}], "formation_energy_with_fermi_level_at_valence_band_top_eV": {"+1": -0.37, "0": 2.39, "-1": 5.27}, "formation_energy_with_fermi_level_in_mid_gap_eV": 1.03, "growth_for_these_energies": {"favours_the_defect": "most", "chemical_potentials_from_elements_at_0_K_eV": {"Sm": -5.29, "Hg": 0.0}, "in_equilibrium_with": ["the phases into which the crystal would decompose, in its place", "elemental Hg", "solid HgS from the Materials Project", "solid Sm₂S₃ from the Materials Project"]}}, "ground_state": {"method": "r²SCAN", "program": "our DFT code", "energy_above_hull_meV_per_atom": 29, "magnetic_order": "none"}, "notes_on_the_results": {"notes": ["Aligned by the mean electrostatic potential, HSE06's valence-band top lies 0.43 eV below r²SCAN's, and its conduction-band bottom 0.18 eV above r²SCAN's, whose gap is 2.18 eV with the supercell's settings. These values leave out spin–orbit coupling, which hardly changes the ground state's gap. Unless it is said below, a deep level stays put while those edges move, so its depth changes by that edge's shift.", "The level (+1/0) is shallow: no deeper state of its electron was found by a search that began in PBEsol, and a hydrogen-like model with a calculated band mass of 0.23 free-electron masses binds it by roughly 0.037 eV. No negative state was found to be stable in the gap (though the crossing (+1/−1) lies only 0.03 eV inside the conduction band).", "At a charge of +1, it has 4 S at 2.67 Å, where Hg had 4 S at 2.57 Å.", "At a charge of −1 it or the atoms near it can rearrange, but the best such structure that was found misses being stable by 0.09 eV where it comes nearest: it has 5 S at 2.69 to 2.89 Å, where Hg had 4 S at 2.57 Å, and lies 0.4 Å off the site, and one S atom has moved 1.4 Å towards the defect's site.", "The competing phases have Sm only as trivalent, so a real phase with another valence could raise the defect's least cost. These energies put the crystal 29 meV per atom above its competing phases of other formulas, which is within the functional's error, so it is taken as level with them, which narrows the chemical potentials' range or fixes them.", "With the Fermi level less than 0.37 eV above the valence-band top its energy is below zero, so it would form until it had pushed the Fermi level back.", "Only the nearest neighbours are listed, so longer bonds may be left out. HSE06 often makes so wide a gap too narrow, by a few tenths of an eV or, in the widest, by over 2 eV, so levels may lie further from one edge or both than is given, and one just inside the true gap may be missed. The edges' error also passes into the formation energies of charged states, and of those with a shallow or localised carrier."]}, "run_times": {"this_property": ["Our DFT code, r²SCAN single point (8 atoms, 75 k-points): 4 s on 4 vCPUs (AMD EPYC).", "Our DFT code, HSE06 single point (8 atoms, 75 k-points): 25 s on 16 vCPUs (AMD EPYC).", "Our DFT code, r²SCAN single point with band energies (8 atoms, 5×5×5 k-mesh, bands at 4 k-points): 6 s on 4 vCPUs (AMD EPYC).", "Our DFT code, r²SCAN DFPT Γ-point phonons, permittivity and Born charges with their ground state (8 atoms, 75 k-points, further k-points of its own for the field's response): 23 s on 16 vCPUs (AMD EPYC).", "pydefect, finite-size charge corrections, 18 runs: 2 to 4 s each on 4 vCPUs, summing to 48 s.", "Its runs, timed or not, include those on the perfect crystal, and any on an element, but not those behind its hull of competing phases."]}}